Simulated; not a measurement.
{"series": "direct exchange between the top two layers, as the crystal changes (dopant: Sb; face: (001)-2×1; cover: none)", "what_changes": "the crystal", "about": "These values are gathered from the members' own records, and the series may have further members that aren't given here. A pair of members is compared in the methods that have both. The methods disagree on it if two put it in opposite orders, each by more than any stated margin, and it's otherwise too close to tell if one is within that margin. Signs are counted likewise. A percentage is null where the mean size is within the margin. Agreement between methods doesn't show that they're right.", "quantities": [{"quantity": "the barrier from the lowest earlier minimum on the surface to the saddle, in eV", "methods_and_checks": ["Plane-wave PAW DFT on slabs in the DFT code, with no zero-point terms. A learned potential proposed the structures, r²SCAN+rVV10 converged them, and any other method is a single point on those. This sort of step hasn't been checked against measurements. Where 17 of our saddles' energies from the gas were set against experiments, mostly for small molecules on silicon and metals, r²SCAN+rVV10 was off by 0.38 eV on average (70% of their mean size), and too low in 16. On the same structures the error was 0.30 eV (55%) in rev-vdW-DF2, 0.28 eV (51%) in RPBE. RPBE has no dispersion term, so can put a state that dispersion binds, as it does a large adsorbed molecule, far too high. The methods' agreement is therefore also counted without it."], "members": [{"member": "Ge", "note": "Its own record lists a doubt. In one of its states a bare dimer is flat, and the methods disagree on what that costs. The program warned of one of its states in HSE06-D3(BJ).", "r²SCAN+rVV10": 1.24, "HSE06-D3(BJ)": 1.51, "rev-vdW-DF2": 0.94, "RPBE": 1.01}, {"member": "Si", "note": "Its own record lists a doubt. In one of its states a bare dimer is flat, and the methods disagree on what that costs. The program warned of one of its states in HSE06-D3(BJ).", "r²SCAN+rVV10": 0.83, "HSE06-D3(BJ)": 1.02, "rev-vdW-DF2": 0.71, "RPBE": 0.72}], "agreement": {"margin": 0.03, "all methods but RPBE": {"on_each_member's_sign": {"agree": 2, "disagree": 0}, "on_each_pair's_order": {"agree": 1, "disagree": 0}}, "all methods": {"on_each_member's_sign": {"agree": 2, "disagree": 0}, "on_each_pair's_order": {"agree": 1, "disagree": 0}}, "HSE06-D3(BJ) against r²SCAN+rVV10": {"on_each_member's_sign": {"agree": 2, "disagree": 0}, "on_each_pair's_order": {"agree": 1, "disagree": 0}, "mean_difference": 0.23, "mean_absolute_difference_as_percent_of_the_mean_size": 22.2, "mean_absolute_difference_in_changes_between_members_as_percent_of_their_mean_size": 19.5}, "rev-vdW-DF2 against r²SCAN+rVV10": {"on_each_member's_sign": {"agree": 2, "disagree": 0}, "on_each_pair's_order": {"agree": 1, "disagree": 0}, "mean_difference": -0.21, "mean_absolute_difference_as_percent_of_the_mean_size": 20.3, "mean_absolute_difference_in_changes_between_members_as_percent_of_their_mean_size": 43.9}, "RPBE against r²SCAN+rVV10": {"on_each_member's_sign": {"agree": 2, "disagree": 0}, "on_each_pair's_order": {"agree": 1, "disagree": 0}, "mean_difference": -0.17, "mean_absolute_difference_as_percent_of_the_mean_size": 16.4, "mean_absolute_difference_in_changes_between_members_as_percent_of_their_mean_size": 29.3}}}, {"quantity": "the largest rise on the whole way from the reactants to the products, any desorption included, in eV", "methods_and_checks": ["Plane-wave PAW DFT on slabs in the DFT code, with no zero-point terms. A learned potential proposed the structures, r²SCAN+rVV10 converged them, and any other method is a single point on those. This sort of step hasn't been checked against measurements. Where 17 of our saddles' energies from the gas were set against experiments, mostly for small molecules on silicon and metals, r²SCAN+rVV10 was off by 0.38 eV on average (70% of their mean size), and too low in 16. On the same structures the error was 0.30 eV (55%) in rev-vdW-DF2, 0.28 eV (51%) in RPBE. RPBE has no dispersion term, so can put a state that dispersion binds, as it does a large adsorbed molecule, far too high. The methods' agreement is therefore also counted without it."], "members": [{"member": "Ge", "note": "Its own record lists a doubt. In one of its states a bare dimer is flat, and the methods disagree on what that costs. The program warned of one of its states in HSE06-D3(BJ).", "r²SCAN+rVV10": 1.24, "HSE06-D3(BJ)": 1.51, "rev-vdW-DF2": 0.94, "RPBE": 1.01}, {"member": "Si", "note": "Its own record lists a doubt. In one of its states a bare dimer is flat, and the methods disagree on what that costs. The program warned of one of its states in HSE06-D3(BJ).", "r²SCAN+rVV10": 0.83, "HSE06-D3(BJ)": 1.02, "rev-vdW-DF2": 0.71, "RPBE": 0.72}], "agreement": {"margin": 0.03, "all methods but RPBE": {"on_each_member's_sign": {"agree": 2, "disagree": 0}, "on_each_pair's_order": {"agree": 1, "disagree": 0}}, "all methods": {"on_each_member's_sign": {"agree": 2, "disagree": 0}, "on_each_pair's_order": {"agree": 1, "disagree": 0}}, "HSE06-D3(BJ) against r²SCAN+rVV10": {"on_each_member's_sign": {"agree": 2, "disagree": 0}, "on_each_pair's_order": {"agree": 1, "disagree": 0}, "mean_difference": 0.23, "mean_absolute_difference_as_percent_of_the_mean_size": 22.2, "mean_absolute_difference_in_changes_between_members_as_percent_of_their_mean_size": 19.5}, "rev-vdW-DF2 against r²SCAN+rVV10": {"on_each_member's_sign": {"agree": 2, "disagree": 0}, "on_each_pair's_order": {"agree": 1, "disagree": 0}, "mean_difference": -0.21, "mean_absolute_difference_as_percent_of_the_mean_size": 20.3, "mean_absolute_difference_in_changes_between_members_as_percent_of_their_mean_size": 43.9}, "RPBE against r²SCAN+rVV10": {"on_each_member's_sign": {"agree": 2, "disagree": 0}, "on_each_pair's_order": {"agree": 1, "disagree": 0}, "mean_difference": -0.17, "mean_absolute_difference_as_percent_of_the_mean_size": 16.4, "mean_absolute_difference_in_changes_between_members_as_percent_of_their_mean_size": 29.3}}}, {"quantity": "the reaction energy, in eV", "methods_and_checks": ["Plane-wave PAW DFT on slabs in the DFT code, with no zero-point terms. A learned potential proposed the structures, r²SCAN+rVV10 converged them, and any other method is a single point on those. This sort of step hasn't been checked against measurements. Where 17 of our saddles' energies from the gas were set against experiments, mostly for small molecules on silicon and metals, r²SCAN+rVV10 was off by 0.38 eV on average (70% of their mean size), and too low in 16. On the same structures the error was 0.30 eV (55%) in rev-vdW-DF2, 0.28 eV (51%) in RPBE. RPBE has no dispersion term, so can put a state that dispersion binds, as it does a large adsorbed molecule, far too high. The methods' agreement is therefore also counted without it."], "members": [{"member": "Ge", "note": "Its own record lists a doubt. In one of its states a bare dimer is flat, and the methods disagree on what that costs.", "r²SCAN+rVV10": -0.64, "HSE06-D3(BJ)": -0.54, "rev-vdW-DF2": -0.51, "RPBE": -0.51}, {"member": "Si", "note": "Its own record lists a doubt. In one of its states a bare dimer is flat, and the methods disagree on what that costs. The program warned of one of its states in HSE06-D3(BJ).", "r²SCAN+rVV10": -1.24, "HSE06-D3(BJ)": -1.15, "rev-vdW-DF2": -1.08, "RPBE": -1.13}], "agreement": {"margin": 0.03, "all methods but RPBE": {"on_each_member's_sign": {"agree": 2, "disagree": 0}, "on_each_pair's_order": {"agree": 1, "disagree": 0}}, "all methods": {"on_each_member's_sign": {"agree": 2, "disagree": 0}, "on_each_pair's_order": {"agree": 1, "disagree": 0}}, "HSE06-D3(BJ) against r²SCAN+rVV10": {"on_each_member's_sign": {"agree": 2, "disagree": 0}, "on_each_pair's_order": {"agree": 1, "disagree": 0}, "mean_difference": 0.095, "mean_absolute_difference_as_percent_of_the_mean_size": 10.1, "mean_absolute_difference_in_changes_between_members_as_percent_of_their_mean_size": 1.7}, "rev-vdW-DF2 against r²SCAN+rVV10": {"on_each_member's_sign": {"agree": 2, "disagree": 0}, "on_each_pair's_order": {"agree": 1, "disagree": 0}, "mean_difference": 0.145, "mean_absolute_difference_as_percent_of_the_mean_size": 15.4, "mean_absolute_difference_in_changes_between_members_as_percent_of_their_mean_size": 5.0}, "RPBE against r²SCAN+rVV10": {"on_each_member's_sign": {"agree": 2, "disagree": 0}, "on_each_pair's_order": {"agree": 1, "disagree": 0}, "mean_difference": 0.12, "mean_absolute_difference_as_percent_of_the_mean_size": 12.8, "mean_absolute_difference_in_changes_between_members_as_percent_of_their_mean_size": 3.3}}}]}